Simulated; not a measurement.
{"material": "amorphous SiO₂/largely crystalline HfO₂ with an oxide layer of 50% Ga and 50% Sn", "family": "dipole layers between amorphous silica and largely crystalline hafnia", "design": {"dopant": "Sn", "codopant": "Ga", "share": 50}, "added_cations_1e14_per_cm2": {"Ga": 3.63, "Sn": 3.63}, "method": "Learned potentials made this structure. NEP89 quenched the two films, and PET-MAD relaxed them, and then, with every mass set to 25 u, melted the middle of the stack at 5000 K, held it at 3200 K for 4.5 ps, cooled it to 1400 K in 9 ps and then to 100 K, and relaxed it. r²SCAN at 500 eV (PAW, Γ point, dipole correction) then relaxed it for up to 12 steps, towards 0.12 eV/Å. Atoms tagged 0 stayed where the potentials put them, and those tagged 2 moved as one body. The undoped stacks' and crystalline oxides' values were calculated beforehand in the DFT code, with the same PAW files. A threshold shift is the vacuum step of a blank, which is the same stack with a layer of HfO₂, less this stack's.", "check_against_measurements": "This method missed its check: for six elements, differences between mean shifts were 0.32 V off, where 0.25 was allowed and predicting no change gives 0.44. That supports a large change's direction, and not its size. The other quantities are unchecked. No measured shift was compared for Ga. No measured shift was compared for Sn.", "limits": "There is no silicon channel, gate metal or fixed charge, and the layer was put at the interface by hand. The potentials have no explicit long-range electrostatics. PET-MAD's energies favour large dipoles more than r²SCAN's do, so it probably exaggerates differences between layers. The slab's free faces can set its gap. The melt's height is fixed by an assumed volume for each oxide, which the added thickness mostly repeats.", "note": "This is one small glass. Its step scatters from glass to glass by 0.6 to 1.2 V, depending on the layer, so only the mean of many is a prediction. A state's shares are as the DFT code divides it among the atoms, and another division would give other shares.", "zero_of_the_shifts": "The blank only adds HfO₂ to HfO₂, which should shift nothing, yet its vacuum step lies 0.26 ± 0.05 V from that of the stack with no layer, for an unknown cause. So the zero of these shifts is unsure by about that much, and those from the blank were mostly more negative than the measured ones.", "threshold_shift_of_all_cells_V": {"mean": 0.035, "standard_error": 0.071, "cells": 122, "mean_from_the_stack_with_no_layer": 0.296}, "r2SCAN": {"vacuum_step_hafnia_less_silica_eV": -1.051, "slab_gap_eV": 2.477, "highest_filled_state_shares": {"Si": 0.0, "O": 0.94, "Hf": 0.05, "Sn": 0.0, "Ga": 0.0}, "lowest_empty_state_shares": {"Si": 0.05, "O": 0.57, "Hf": 0.02, "Sn": 0.35, "Ga": 0.01}, "threshold_shift_V": -0.322, "largest_force_left_eV_per_angstrom": 0.105, "dopants": {"Ga": {"effective_coordination_number": 4.17, "oxygen_bond_angstrom": 1.881, "share_of_its_oxygens_on_Si": 0.29, "share_of_its_oxygens_on_Hf": 0.79}, "Sn": {"effective_coordination_number": 4.74, "oxygen_bond_angstrom": 2.011, "share_of_its_oxygens_on_Si": 0.61, "share_of_its_oxygens_on_Hf": 0.5}}, "Si_O_Si_bridges": 39, "oxygens_on_one_Si": 18, "O_O_bonds": 0}, "structure_from_the_learned_potentials": {"cell_angstrom": [10.5, 10.5, 29.0], "elements": "Si Si Si O Si O Si O O O O Si Si Si Si O O Si O Si Si O O Si O Si O O Si O O Si O Si O Si Si O Si Si Si O O O O O O O O Si O O O O Si O O O O O O O O O O O O O O O O O O Hf Hf O O O O O O O O O Hf O O O O O O O O Hf O O O Hf O Hf O O Hf O Hf Hf Hf O O O Hf O O Hf Hf O O Hf O O Hf Hf O O O Hf Hf O O Hf Hf O Hf O O O O Hf Hf O O Hf O O Sn O O O O O O Sn O Sn O Ga O Ga Ga Sn O O O O O Ga", "tags": "1011110001110111010111011010011010000100011100000101010010010000010101112111121121112221222121112212112211222222221122221121211112112121121212211111111111111111111111", "positions_angstrom": [[3.182, 7.349, 11.313], [4.583, 10.281, 6.177], [5.598, 5.947, 11.048], [0.606, 1.06, 10.562], [6.951, 9.085, 15.415], [8.254, 4.1, 10.135], [7.96, 3.932, 8.563], [3.571, 0.845, 5.419], [2.392, 4.998, 7.681], [1.088, 4.7, 13.808], [5.92, 6.85, 9.74], [1.422, 9.819, 15.391], [2.43, 1.911, 5.936], [2.106, 1.499, 10.887], [4.376, 3.111, 10.448], [3.049, 0.631, 9.895], [4.439, 0.126, 7.78], [10.084, 4.098, 13.49], [9.932, 1.533, 7.435], [8.434, 5.354, 11.143], [9.993, 10.375, 10.66], [4.534, 6.701, 11.99], [4.771, 2.489, 8.958], [5.113, 2.216, 13.289], [4.901, 4.604, 10.506], [3.667, 1.329, 8.582], [1.867, 6.853, 12.095], [2.744, 3.464, 5.508], [8.448, 7.494, 6.734], [3.676, 1.912, 17.99], [2.704, 3.013, 10.627], [3.612, 7.319, 6.464], [3.371, 8.951, 11.564], [7.721, 10.218, 5.996], [0.664, 5.128, 5.815], [2.115, 6.365, 8.513], [6.062, 6.389, 8.203], [6.996, 5.686, 11.825], [2.249, 4.91, 6.056], [8.604, 1.15, 8.289], [9.87, 1.815, 5.832], [3.806, 3.004, 13.894], [10.46, 8.936, 10.034], [2.042, 8.858, 14.162], [9.361, 3.34, 5.494], [0.924, 1.578, 5.367], [7.606, 2.42, 8.104], [9.434, 7.773, 8.012], [8.337, 8.736, 5.694], [10.007, 7.478, 9.465], [4.711, 6.505, 7.342], [5.02, 2.25, 11.641], [7.852, 10.403, 7.608], [0.06, 2.56, 13.415], [9.651, 4.77, 6.238], [9.295, 4.494, 7.81], [0.672, 6.394, 9.214], [6.132, 10.405, 5.65], [3.072, 6.178, 5.408], [8.951, 6.742, 10.464], [4.128, 8.732, 5.878], [7.008, 7.414, 7.428], [8.808, 6.131, 5.904], [6.715, 4.896, 8.192], [2.352, 7.602, 7.474], [4.94, 0.591, 13.655], [8.712, 0.802, 5.252], [3.09, 6.774, 9.792], [2.51, 1.845, 7.563], [8.824, 0.617, 9.804], [9.605, 10.014, 12.186], [9.496, 4.864, 12.223], [8.648, 1.688, 23.674], [3.374, 7.12, 19.646], [8.643, 10.379, 19.65], [2.172, 8.971, 19.536], [1.684, 4.021, 18.948], [8.618, 3.438, 21.72], [9.554, 7.42, 17.75], [7.17, 5.33, 19.615], [0.963, 8.674, 23.748], [8.902, 2.037, 15.848], [9.598, 5.172, 20.081], [7.56, 9.836, 16.77], [4.772, 5.176, 22.204], [8.651, 8.68, 23.684], [8.615, 10.427, 21.728], [4.675, 7.008, 18.1], [5.892, 3.429, 21.908], [3.402, 1.68, 23.686], [8.621, 6.938, 21.719], [1.353, 3.215, 16.133], [0.648, 6.932, 21.919], [3.53, 3.324, 19.43], [7.188, 4.684, 16.437], [1.786, 6.712, 18.416], [3.403, 8.671, 23.674], [7.362, 6.929, 23.3], [3.891, 4.531, 17.596], [10.028, 5.184, 22.206], [7.391, 8.77, 19.463], [9.971, 10.363, 18.069], [7.356, 3.433, 23.3], [3.369, 6.909, 21.726], [1.995, 5.124, 17.113], [3.351, 0.164, 19.54], [10.028, 8.679, 22.217], [3.362, 10.433, 21.73], [3.363, 3.42, 21.72], [3.401, 5.167, 23.68], [10.028, 1.681, 22.212], [0.961, 1.682, 23.743], [0.958, 5.182, 23.738], [7.359, 10.431, 23.308], [5.898, 8.571, 18.057], [4.826, 10.22, 18.106], [0.64, 3.431, 21.922], [2.113, 10.427, 23.318], [6.212, 8.677, 23.732], [0.641, 10.429, 21.934], [5.811, 5.246, 18.01], [1.92, 2.602, 14.289], [6.207, 5.18, 23.73], [7.427, 1.322, 19.074], [8.648, 5.188, 23.671], [8.637, 6.213, 16.222], [5.657, 1.568, 17.928], [9.538, 3.169, 18.192], [4.672, 1.629, 20.19], [2.111, 6.923, 23.311], [8.537, 6.875, 19.532], [1.953, 1.579, 19.808], [4.771, 1.681, 22.21], [9.907, 8.581, 20.068], [6.209, 1.686, 23.733], [9.696, 1.736, 20.193], [4.634, 8.671, 20.079], [4.779, 8.675, 22.208], [8.123, 3.461, 19.65], [5.887, 10.43, 21.924], [2.183, 0.682, 14.984], [2.112, 3.427, 23.309], [5.894, 6.926, 21.91], [7.222, 6.845, 17.653], [3.347, 10.101, 13.152], [10.262, 9.988, 15.204], [4.34, 5.236, 20.04], [9.03, 4.348, 14.745], [5.541, 8.631, 15.957], [7.901, 7.738, 15.079], [10.388, 5.292, 16.686], [9.201, 8.944, 13.758], [7.497, 9.929, 14.126], [1.552, 6.676, 13.993], [6.52, 2.898, 13.663], [9.087, 0.36, 16.511], [10.157, 7.25, 14.201], [7.288, 3.078, 15.306], [0.548, 2.616, 19.252], [0.644, 8.497, 18.343], [2.539, 6.245, 15.578], [6.095, 3.39, 18.78], [2.308, 1.159, 12.464], [6.156, 1.954, 16.166], [1.717, 9.198, 16.806], [9.999, 3.464, 16.384]]}, "structure_after_r2SCAN": {"cell_angstrom": [10.5, 10.5, 29.0], "elements": "Si Si Si O Si O Si O O O O Si Si Si Si O O Si O Si Si O O Si O Si O O Si O O Si O Si O Si Si O Si Si Si O O O O O O O O Si O O O O Si O O O O O O O O O O O O O O O O O O Hf Hf O O O O O O O O O Hf O O O O O O O O Hf O O O Hf O Hf O O Hf O Hf Hf Hf O O O Hf O O Hf Hf O O Hf O O Hf Hf O O O Hf Hf O O Hf Hf O Hf O O O O Hf Hf O O Hf O O Sn O O O O O O Sn O Sn O Ga O Ga Ga Sn O O O O O Ga", "tags": "1011110001110111010111011010011010000100011100000101010010010000010101112111121121112221222121112212112211222222221122221121211112112121121212211111111111111111111111", "positions_angstrom": [[3.21, 7.332, 11.314], [4.583, 10.281, 6.177], [5.636, 5.934, 11.065], [0.632, 1.056, 10.585], [7.011, 9.049, 15.42], [8.262, 4.104, 10.134], [7.96, 3.932, 8.563], [3.571, 0.845, 5.419], [2.392, 4.998, 7.681], [1.138, 4.67, 13.799], [5.931, 6.831, 9.745], [1.465, 9.788, 15.414], [2.43, 1.911, 5.936], [2.134, 1.48, 10.911], [4.414, 3.081, 10.472], [3.061, 0.624, 9.895], [4.439, 0.126, 7.78], [10.136, 4.056, 13.487], [9.932, 1.533, 7.435], [8.47, 5.345, 11.155], [10.019, 10.371, 10.66], [4.57, 6.702, 11.991], [4.771, 2.489, 8.958], [5.177, 2.161, 13.287], [4.951, 4.572, 10.558], [3.667, 1.329, 8.582], [1.915, 6.82, 12.116], [2.744, 3.464, 5.508], [8.448, 7.494, 6.734], [3.747, 1.898, 18.042], [2.747, 2.992, 10.683], [3.612, 7.319, 6.464], [3.391, 8.937, 11.566], [7.721, 10.218, 5.996], [0.664, 5.128, 5.815], [2.115, 6.365, 8.513], [6.062, 6.389, 8.203], [7.036, 5.693, 11.843], [2.249, 4.91, 6.056], [8.604, 1.15, 8.289], [9.87, 1.815, 5.832], [3.864, 2.944, 13.891], [10.487, 8.939, 10.013], [2.101, 8.824, 14.195], [9.361, 3.34, 5.494], [0.924, 1.578, 5.367], [7.606, 2.42, 8.104], [9.434, 7.773, 8.012], [8.337, 8.736, 5.694], [10.016, 7.481, 9.464], [4.711, 6.505, 7.342], [5.078, 2.196, 11.638], [7.852, 10.403, 7.608], [0.129, 2.524, 13.398], [9.651, 4.77, 6.238], [9.295, 4.494, 7.81], [0.674, 6.392, 9.207], [6.132, 10.405, 5.65], [3.072, 6.178, 5.408], [8.982, 6.74, 10.481], [4.128, 8.732, 5.878], [7.008, 7.414, 7.428], [8.808, 6.131, 5.904], [6.715, 4.896, 8.192], [2.352, 7.602, 7.474], [4.998, 0.532, 13.638], [8.712, 0.802, 5.252], [3.095, 6.756, 9.793], [2.51, 1.845, 7.563], [8.851, 0.616, 9.8], [9.662, 9.982, 12.188], [9.534, 4.829, 12.224], [8.668, 1.666, 23.736], [3.437, 7.093, 19.701], [8.686, 10.357, 19.707], [2.225, 8.951, 19.558], [1.721, 3.977, 18.976], [8.638, 3.417, 21.781], [9.614, 7.377, 17.803], [7.205, 5.322, 19.643], [0.984, 8.652, 23.809], [8.972, 1.994, 15.88], [9.626, 5.142, 20.125], [7.625, 9.798, 16.774], [4.793, 5.154, 22.266], [8.672, 8.658, 23.745], [8.636, 10.406, 21.789], [4.751, 6.983, 18.166], [5.913, 3.408, 21.969], [3.423, 1.659, 23.748], [8.641, 6.916, 21.78], [1.412, 3.18, 16.143], [0.668, 6.911, 21.98], [3.575, 3.303, 19.486], [7.248, 4.65, 16.446], [1.85, 6.685, 18.461], [3.424, 8.65, 23.736], [7.382, 6.908, 23.362], [3.934, 4.517, 17.654], [10.048, 5.162, 22.267], [7.443, 8.748, 19.488], [10.018, 10.334, 18.115], [7.377, 3.412, 23.362], [3.389, 6.888, 21.788], [2.041, 5.097, 17.162], [3.425, 0.133, 19.602], [10.048, 8.657, 22.279], [3.383, 10.411, 21.791], [3.384, 3.399, 21.782], [3.422, 5.145, 23.742], [10.049, 1.66, 22.274], [0.982, 1.66, 23.804], [0.979, 5.16, 23.8], [7.38, 10.41, 23.37], [5.966, 8.543, 18.068], [4.913, 10.195, 18.175], [0.661, 3.41, 21.983], [2.133, 10.406, 23.379], [6.233, 8.655, 23.793], [0.662, 10.407, 21.996], [5.875, 5.21, 18.022], [1.973, 2.569, 14.296], [6.228, 5.159, 23.791], [7.48, 1.281, 19.104], [8.669, 5.166, 23.733], [8.693, 6.185, 16.25], [5.724, 1.551, 17.953], [9.592, 3.135, 18.231], [4.718, 1.616, 20.247], [2.132, 6.902, 23.373], [8.581, 6.85, 19.581], [2.004, 1.544, 19.851], [4.792, 1.659, 22.272], [9.955, 8.558, 20.12], [6.23, 1.665, 23.795], [9.739, 1.719, 20.244], [4.658, 8.654, 20.148], [4.8, 8.654, 22.269], [8.178, 3.459, 19.703], [5.908, 10.409, 21.985], [2.227, 0.653, 15.012], [2.132, 3.406, 23.37], [5.914, 6.904, 21.971], [7.285, 6.815, 17.67], [3.39, 10.059, 13.17], [10.308, 9.957, 15.208], [4.371, 5.209, 20.106], [9.093, 4.295, 14.751], [5.599, 8.601, 15.966], [7.968, 7.702, 15.098], [10.44, 5.252, 16.713], [9.25, 8.913, 13.758], [7.546, 9.884, 14.121], [1.606, 6.635, 14.014], [6.582, 2.837, 13.673], [9.151, 0.323, 16.552], [10.225, 7.238, 14.222], [7.36, 3.039, 15.31], [0.595, 2.571, 19.299], [0.691, 8.468, 18.394], [2.581, 6.203, 15.605], [6.16, 3.368, 18.809], [2.35, 1.105, 12.478], [6.225, 1.925, 16.183], [1.732, 9.156, 16.83], [10.061, 3.424, 16.42]]}, "run_times": ["melt and quench of 2 cells with the learned potential PET-MAD, 64 runs (166 atoms): 2,485 to 5,979 s each on 4 vCPUs (AMD EPYC, Intel Xeon).", "r²SCAN relaxation, 128 runs (166 atoms): 150 to 1,558 s each on 16 vCPUs (AMD EPYC, Intel Xeon).", "HSE06 single point, 4 runs (166 atoms): 434 to 637 s each on 16 vCPUs (AMD EPYC)."]}